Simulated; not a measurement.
{"formula": "Cs2AgVS4", "space_group": "Fddd", "property": "the gap, split-off energies, and Rashba and valley splittings of an insulator", "method": {"name": "a study of the band edges with spin–orbit coupling, starting from the crystal as relaxed in r²SCAN+rVV10", "program": "dft", "settings": {"functional": "r2SCAN"}, "run_in": "r²SCAN with spin–orbit coupling", "as_run": ["The DFT code calculated the crystal again in r²SCAN with spin–orbit coupling, self-consistently and with no atom moved."], "in_general": "The DFT code finds the band edges self-consistently with spin–orbit coupling, on the ground state's structure. A Rashba or other linear coefficient is half the slope at which the spins' branches part, from where time reversal joins them. In r²SCAN, split-off energies lie typically 5% under the measurements in Carrier and Wei (arXiv:cond-mat/0403409). One giant Rashba splitting matches Sakano's photoemission (arXiv:1205.3005). The gaps are too narrow. The DFT code gives the levels and spins. Our own scripts take their differences and slopes, and take the crystal field out of a split-off energy by Hopfield's model."}, "notes": ["The DFT code calculated the crystal again in r²SCAN with spin–orbit coupling, self-consistently and with no atom moved.", "The crystal has an inversion, which with time reversal keeps every level twofold, so no band's spins are split."], "values": {"band_gap_with_spin–orbit_coupling_in_r²SCAN_in_eV": 1.62, "split-off_energy_of_the_valence_edge_in_r²SCAN_in_eV": null, "spin_splitting_at_the_valence_edge_in_r²SCAN_in_meV": 0, "linear_coefficient_of_the_valence_edge's_spin_splitting_in_r²SCAN_in_eV_Å": 0, "share_of_Rashba's_pattern_in_the_valence_edge's_spins_in_r²SCAN_in_%": 0, "share_of_the_valence_edge's_spins_on_one_axis_in_r²SCAN_in_%": null, "overall_share_of_the_valence_edge's_spins_on_one_axis_in_r²SCAN_in_%": null, "split-off_energy_of_the_conduction_edge_in_r²SCAN_in_eV": null, "spin_splitting_at_the_conduction_edge_in_r²SCAN_in_meV": 0, "linear_coefficient_of_the_conduction_edge's_spin_splitting_in_r²SCAN_in_eV_Å": 0, "share_of_Rashba's_pattern_in_the_conduction_edge's_spins_in_r²SCAN_in_%": 0, "share_of_the_conduction_edge's_spins_on_one_axis_in_r²SCAN_in_%": null, "overall_share_of_the_conduction_edge's_spins_on_one_axis_in_r²SCAN_in_%": null, "valley_splitting_of_the_valence_edge_in_r²SCAN_in_meV": 0}, "structure": {"origin_choice": 2, "cell": {"a": 5.812, "b": 13.916, "c": 23.981}, "sites": [["Cs", "16g", 0.125, 0.125, 0.4448], ["Ag", "8a", 0.125, 0.125, 0.125], ["V", "8b", 0.125, 0.125, 0.625], ["S", "32h", 0.0799, 0.2823, 0.9283]], "relaxed_in": "r²SCAN+rVV10", "starting_structure": "a measured one from the Crystallography Open Database"}, "notes_on_the_results": {"notes": ["Band gap with the coupling: 1.62 eV, indirect, from a point near k = (0.52, 0.02, 0.15) to Γ, against 1.62 eV without it. Here k is in the reciprocal axes of the conventional cell.", "Without the coupling, neither edge is a threefold level that lies clear of the other bands, so no split-off energy is given."]}, "run_times": {"this_calculation": ["r²SCAN single point, 2 runs (16 atoms): 9 s (20 k-points) and 34 s (80 k-points) on 4 vCPUs (AMD EPYC).", "r²SCAN single point with band energies, 3 runs (16 atoms, 20 k-points): from 6 s (bands at 29 k-points) to 7 s (bands at 60 k-points) on 16 vCPUs (AMD EPYC), summing to 20 s.", "r²SCAN+SOC single point with band energies (16 atoms, 20 k-points, with a search for the band edges over many further k-points): 16 s on 16 vCPUs (AMD EPYC).", "Together these used 12 vCPU-minutes."]}}